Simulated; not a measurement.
{"formula": "Bi2NiHfO6", "space_group": "P2_1/c", "property": "band gap and magnetic moments under pressure", "method": {"name": "r²SCAN+U (U = 2.4 eV on Ni), from cells of slightly less and more volume with the shape and atoms relaxed, at 0 K", "program": "dft", "known_error": "In our tests of r²SCAN on nine mostly stiff crystals without moments, the gap's dE/d ln V was on average 1.0 eV from the measured one and its dE/dP 7 meV per GPa, though a soft crystal's error per GPa can be many times that, and those tests say nothing of a magnet's slopes."}, "notes": ["The slopes leave out spin–orbit coupling, which can change them.", "The remaining notes are on the crystal's structure and ground state.", "In our tests on oxides of divalent Mn or Ni, the gap in r²SCAN with a U was mostly too narrow, by up to 1.8 eV.", "With spin–orbit coupling a gap in r²SCAN+U is usually too narrow, so it needn't be nearer the real one than the gap without.", "r²SCAN+U can choose the wrong magnetic order, or give one to a crystal that really has none."], "caution": "The crystal's structure or ground state is in some doubt; see the notes after the results.", "structure": {"cell": {"a": 5.515, "b": 5.839, "c": 9.637, "beta": 124.35}, "sites": [["Bi", "4e", 0.2409, 0.0439, 0.7513], ["Ni", "2a", 0, 0, 0], ["Hf", "2d", 0.5, 0, 0.5], ["O", "4e", 0.1344, 0.1881, 0.4481], ["O", "4e", 0.2666, 0.6948, 0.4471], ["O", "4e", 0.3629, 0.0338, 0.2497]], "relaxed_in": "r²SCAN+U (U = 2.4 eV on Ni)", "starting_structure": "a calculated one from the Alexandria database"}, "values": {"gap_slope_with_pressure_meV_per_GPa": 8.5, "gap_slope_with_log_volume_eV": -1.36, "least_direct_gap_slope_with_log_volume_eV": -1.36, "log_moment_slope_with_log_volume": -0.01, "hydrostatic_bulk_modulus_GPa": 160}, "ground_state": {"method": "r²SCAN+U", "program": "dft", "energy_above_hull_meV_per_atom": 67, "band_gap_eV": 3.24, "band_gap_with_spin_orbit_eV": 2.66, "magnetic_order": "antiferromagnetic"}, "notes_on_the_results": {"notes": ["With 2% less and more volume (steps of 0.02 in ln V), and the shape and atoms relaxed, in the same magnetic order, the pressure changes by +3.36 and −3.03 GPa, which is a bulk modulus of 160 GPa. Each 1% of volume changes a by 0.33%, b by 0.34% and c by 0.34%, and the angles too.", "The r²SCAN+U gap changes by +26 meV when squeezed and by −28 meV when stretched, so dE/d ln V is −1.36 eV and dE/dP is 8.5 meV per GPa.", "The gap stays direct, so the least direct gap has nearly the same slope.", "The integral of the spin density's size, which is 0.21 μB per atom, changes by +0.01% when squeezed and by −0.02% when stretched, so d ln m/d ln V is −0.01.", "The remaining notes are on the crystal's structure and ground state.", "The ground state's band edges weren't searched for again with spin–orbit coupling, so its gap with that may be too wide."]}, "run_times": {"this_property": ["r²SCAN+U relaxation in a fixed cell, 7 runs (40 atoms, 80 k-points, spin-polarised): from 77 s (3 steps) to 3.1 min (5 steps) on 16 vCPUs, summing to 16 min.", "r²SCAN+U single point with band energies, 3 runs (40 atoms, 80 k-points, spin-polarised): from 39 s (bands at 35 k-points) to 2.1 min (bands at 71 k-points) on 16 vCPUs, summing to 4.3 min.", "Together these used 5.4 vCPU-hours."]}}